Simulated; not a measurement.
{"series": "NH₃ splitting across Al–N in amorphous films", "what_changes": "the film", "about": "These values are gathered from the members' own records, and the series may have further members that aren't given here. A pair of members is compared in the methods that have both. The methods disagree on it if two put it in opposite orders, each by more than any stated margin, and it's otherwise too close to tell if one is within that margin. Signs are counted likewise. A percentage is null where the mean size is within the margin. Agreement between methods doesn't show that they're right.", "quantities": [{"quantity": "the lowest top over the free gas, in eV", "methods_and_checks": ["Plane-wave PAW DFT in VASP 6.6.1, at Γ, in periodic amorphous cells with no surface, which a learned potential quenched or annealed and DFT relaxed. The learned potential PET-MAD searched the bonds, and r²SCAN+rVV10 repeated a few. The other methods are single points at its structures. A molecule H–Y splits across a bond M–X, to give M–Y and X–H. It reacts, with no second one to help it, and energies have no zero-point term. A top is a path's highest saddle, and its barrier counts from the lowest minimum found before it, inside the film. A lowest value is among the few bonds that DFT repeated, and a typical one is a mean over about three near the potential's median. Energies over the free gas include the strain of making room in a cell of fixed volume, which a surface would spare, and which can outweigh the bonds' own energies in a dense film or for a large molecule. At a metal, Y usually ends among several cations, of which M is only one and needn't be the nearest, so a film's different bonds can give much the same products. In a silicate X may have no second Si, so that the reaction there cuts no bridge between two Si. These reactions missed our thin check against measurements: the lowest energies of reaction were about 1.1 eV (530%) too low, the measured ones lay between our lowest and typical ones, and one of three orders was wrong. In small molecules all four functionals put such tops about 0.2 eV (15%) under CCSD(T)'s, so their agreement doesn't bound the error. A typical value is also unsure by about 0.2 eV (11 to 27%), from the choice of bonds. In films with a metal, a harder search moved values by up to 0.4 eV (about half their size), and a large molecule's typical ones by far more."], "members": [{"member": "amorphous AlN", "note": "Of the 6 bonds studied, the molecule falls apart from a start with the bond already open at 1. The lowest start from which it falls apart lies about 4.5 eV over the free gas, in r²SCAN+rVV10. M and X stay bonded.", "r²SCAN+rVV10": 0.01, "r²SCAN": 0.33, "rev-vdW-DF2": 0.15, "PBE0-D3(BJ)": -0.19}, {"member": "amorphous Al₃O₃N", "note": "Of the 5 bonds studied, the molecule splits at another bond first at 1.", "r²SCAN+rVV10": 1.1, "r²SCAN": 1.39, "rev-vdW-DF2": 1.35, "PBE0-D3(BJ)": 0.95}], "agreement": {"margin": 0.1, "all methods": {"on_each_member's_sign": {"agree": 1, "disagree": 1}, "on_each_pair's_order": {"agree": 1, "disagree": 0}}, "r²SCAN against r²SCAN+rVV10": {"on_each_member's_sign": {"agree": 1, "disagree": 0, "too_close_to_tell": 1}, "on_each_pair's_order": {"agree": 1, "disagree": 0}, "mean_difference": 0.305, "mean_absolute_difference_as_percent_of_the_mean_size": 55.0, "mean_absolute_difference_in_changes_between_members_as_percent_of_their_mean_size": 2.8}, "rev-vdW-DF2 against r²SCAN+rVV10": {"on_each_member's_sign": {"agree": 1, "disagree": 0, "too_close_to_tell": 1}, "on_each_pair's_order": {"agree": 1, "disagree": 0}, "mean_difference": 0.195, "mean_absolute_difference_as_percent_of_the_mean_size": 35.1, "mean_absolute_difference_in_changes_between_members_as_percent_of_their_mean_size": 10.1}, "PBE0-D3(BJ) against r²SCAN+rVV10": {"on_each_member's_sign": {"agree": 1, "disagree": 0, "too_close_to_tell": 1}, "on_each_pair's_order": {"agree": 1, "disagree": 0}, "mean_difference": -0.175, "mean_absolute_difference_as_percent_of_the_mean_size": 31.5, "mean_absolute_difference_in_changes_between_members_as_percent_of_their_mean_size": 4.6}}}, {"quantity": "the barrier at the bond with the lowest top, in eV", "methods_and_checks": ["Plane-wave PAW DFT in VASP 6.6.1, at Γ, in periodic amorphous cells with no surface, which a learned potential quenched or annealed and DFT relaxed. The learned potential PET-MAD searched the bonds, and r²SCAN+rVV10 repeated a few. The other methods are single points at its structures. A molecule H–Y splits across a bond M–X, to give M–Y and X–H. It reacts, with no second one to help it, and energies have no zero-point term. A top is a path's highest saddle, and its barrier counts from the lowest minimum found before it, inside the film. A lowest value is among the few bonds that DFT repeated, and a typical one is a mean over about three near the potential's median. Energies over the free gas include the strain of making room in a cell of fixed volume, which a surface would spare, and which can outweigh the bonds' own energies in a dense film or for a large molecule. At a metal, Y usually ends among several cations, of which M is only one and needn't be the nearest, so a film's different bonds can give much the same products. In a silicate X may have no second Si, so that the reaction there cuts no bridge between two Si. These reactions missed our thin check against measurements: the lowest energies of reaction were about 1.1 eV (530%) too low, the measured ones lay between our lowest and typical ones, and one of three orders was wrong. In small molecules all four functionals put such tops about 0.2 eV (15%) under CCSD(T)'s, so their agreement doesn't bound the error. A typical value is also unsure by about 0.2 eV (11 to 27%), from the choice of bonds. In films with a metal, a harder search moved values by up to 0.4 eV (about half their size), and a large molecule's typical ones by far more."], "members": [{"member": "amorphous AlN", "note": "Of the 6 bonds studied, the molecule falls apart from a start with the bond already open at 1. M and X stay bonded.", "r²SCAN+rVV10": 0.11, "r²SCAN": 0.11, "rev-vdW-DF2": 0.11, "PBE0-D3(BJ)": 0.14}, {"member": "amorphous Al₃O₃N", "note": "Of the 5 bonds studied, the molecule splits at another bond first at 1.", "r²SCAN+rVV10": 0.05, "r²SCAN": 0.03, "rev-vdW-DF2": 0.06, "PBE0-D3(BJ)": 0.07}], "agreement": {"margin": 0.1, "all methods": {"on_each_member's_sign": {"agree": 1, "disagree": 0, "too_close_to_tell": 1}, "on_each_pair's_order": {"agree": 0, "disagree": 0, "too_close_to_tell": 1}}, "r²SCAN against r²SCAN+rVV10": {"on_each_member's_sign": {"agree": 1, "disagree": 0, "too_close_to_tell": 1}, "on_each_pair's_order": {"agree": 0, "disagree": 0, "too_close_to_tell": 1}, "mean_difference": -0.01, "mean_absolute_difference_as_percent_of_the_mean_size": null, "mean_absolute_difference_in_changes_between_members_as_percent_of_their_mean_size": null}, "rev-vdW-DF2 against r²SCAN+rVV10": {"on_each_member's_sign": {"agree": 1, "disagree": 0, "too_close_to_tell": 1}, "on_each_pair's_order": {"agree": 0, "disagree": 0, "too_close_to_tell": 1}, "mean_difference": 0.005, "mean_absolute_difference_as_percent_of_the_mean_size": null, "mean_absolute_difference_in_changes_between_members_as_percent_of_their_mean_size": null}, "PBE0-D3(BJ) against r²SCAN+rVV10": {"on_each_member's_sign": {"agree": 1, "disagree": 0, "too_close_to_tell": 1}, "on_each_pair's_order": {"agree": 0, "disagree": 0, "too_close_to_tell": 1}, "mean_difference": 0.025, "mean_absolute_difference_as_percent_of_the_mean_size": null, "mean_absolute_difference_in_changes_between_members_as_percent_of_their_mean_size": null}}}, {"quantity": "the lowest energy of reaction, in eV", "methods_and_checks": ["Plane-wave PAW DFT in VASP 6.6.1, at Γ, in periodic amorphous cells with no surface, which a learned potential quenched or annealed and DFT relaxed. The learned potential PET-MAD searched the bonds, and r²SCAN+rVV10 repeated a few. The other methods are single points at its structures. A molecule H–Y splits across a bond M–X, to give M–Y and X–H. It reacts, with no second one to help it, and energies have no zero-point term. A top is a path's highest saddle, and its barrier counts from the lowest minimum found before it, inside the film. A lowest value is among the few bonds that DFT repeated, and a typical one is a mean over about three near the potential's median. Energies over the free gas include the strain of making room in a cell of fixed volume, which a surface would spare, and which can outweigh the bonds' own energies in a dense film or for a large molecule. At a metal, Y usually ends among several cations, of which M is only one and needn't be the nearest, so a film's different bonds can give much the same products. In a silicate X may have no second Si, so that the reaction there cuts no bridge between two Si. These reactions missed our thin check against measurements: the lowest energies of reaction were about 1.1 eV (530%) too low, the measured ones lay between our lowest and typical ones, and one of three orders was wrong. In small molecules all four functionals put such tops about 0.2 eV (15%) under CCSD(T)'s, so their agreement doesn't bound the error. A typical value is also unsure by about 0.2 eV (11 to 27%), from the choice of bonds. In films with a metal, a harder search moved values by up to 0.4 eV (about half their size), and a large molecule's typical ones by far more."], "members": [{"member": "amorphous AlN", "note": "M and X stay bonded. With the gas taken from the path's start, the film relaxes to a form 1.19 eV over its first, so energies over the bare film may be too high by as much, and the barrier off by as much.", "r²SCAN+rVV10": -0.77, "r²SCAN": -0.52, "rev-vdW-DF2": -0.23, "PBE0-D3(BJ)": -1.07}, {"member": "amorphous Al₃O₃N", "note": "M and X stay bonded.", "r²SCAN+rVV10": -1.05, "r²SCAN": -0.71, "rev-vdW-DF2": -0.9, "PBE0-D3(BJ)": -1.08}], "agreement": {"margin": 0.1, "all methods": {"on_each_member's_sign": {"agree": 2, "disagree": 0}, "on_each_pair's_order": {"agree": 0, "disagree": 0, "too_close_to_tell": 1}}, "r²SCAN against r²SCAN+rVV10": {"on_each_member's_sign": {"agree": 2, "disagree": 0}, "on_each_pair's_order": {"agree": 1, "disagree": 0}, "mean_difference": 0.295, "mean_absolute_difference_as_percent_of_the_mean_size": 32.4, "mean_absolute_difference_in_changes_between_members_as_percent_of_their_mean_size": 32.1}, "rev-vdW-DF2 against r²SCAN+rVV10": {"on_each_member's_sign": {"agree": 2, "disagree": 0}, "on_each_pair's_order": {"agree": 1, "disagree": 0}, "mean_difference": 0.345, "mean_absolute_difference_as_percent_of_the_mean_size": 37.9, "mean_absolute_difference_in_changes_between_members_as_percent_of_their_mean_size": 139.3}, "PBE0-D3(BJ) against r²SCAN+rVV10": {"on_each_member's_sign": {"agree": 2, "disagree": 0}, "on_each_pair's_order": {"agree": 0, "disagree": 0, "too_close_to_tell": 1}, "mean_difference": -0.165, "mean_absolute_difference_as_percent_of_the_mean_size": 18.1, "mean_absolute_difference_in_changes_between_members_as_percent_of_their_mean_size": 96.4}}}, {"quantity": "a typical top over the free gas, in eV", "methods_and_checks": ["Plane-wave PAW DFT in VASP 6.6.1, at Γ, in periodic amorphous cells with no surface, which a learned potential quenched or annealed and DFT relaxed. The learned potential PET-MAD searched the bonds, and r²SCAN+rVV10 repeated a few. The other methods are single points at its structures. A molecule H–Y splits across a bond M–X, to give M–Y and X–H. It reacts, with no second one to help it, and energies have no zero-point term. A top is a path's highest saddle, and its barrier counts from the lowest minimum found before it, inside the film. A lowest value is among the few bonds that DFT repeated, and a typical one is a mean over about three near the potential's median. Energies over the free gas include the strain of making room in a cell of fixed volume, which a surface would spare, and which can outweigh the bonds' own energies in a dense film or for a large molecule. At a metal, Y usually ends among several cations, of which M is only one and needn't be the nearest, so a film's different bonds can give much the same products. In a silicate X may have no second Si, so that the reaction there cuts no bridge between two Si. These reactions missed our thin check against measurements: the lowest energies of reaction were about 1.1 eV (530%) too low, the measured ones lay between our lowest and typical ones, and one of three orders was wrong. In small molecules all four functionals put such tops about 0.2 eV (15%) under CCSD(T)'s, so their agreement doesn't bound the error. A typical value is also unsure by about 0.2 eV (11 to 27%), from the choice of bonds. In films with a metal, a harder search moved values by up to 0.4 eV (about half their size), and a large molecule's typical ones by far more."], "members": [{"member": "amorphous AlN", "note": "It's over 2 bonds. The potential found a path of this reaction's own at only 14 of 24 random bonds. Of the 3 typical bonds studied, the molecule falls apart from a start with the bond already open at 1. M and X stay bonded at 2 of them. A doubt at one of them: With the gas taken from the path's start, the film relaxes to a form 0.88 eV over its first, so energies over the bare film may be too high by as much, and the barrier off by as much.", "r²SCAN+rVV10": 3.57, "r²SCAN": 3.86, "rev-vdW-DF2": 3.67, "PBE0-D3(BJ)": 3.24}, {"member": "amorphous Al₃O₃N", "note": "It's over 2 bonds. Of the 3 typical bonds studied, the molecule splits at another bond first at 1. M and X stay bonded at 1 of them. A doubt at one of them: With the gas taken from the path's start, the film relaxes to a form 0.17 eV over its first, so energies over the bare film may be too high by as much, and the barrier off by as much.", "r²SCAN+rVV10": 3.39, "r²SCAN": 3.68, "rev-vdW-DF2": 3.65, "PBE0-D3(BJ)": 3.21}], "agreement": {"margin": 0.1, "all methods": {"on_each_member's_sign": {"agree": 2, "disagree": 0}, "on_each_pair's_order": {"agree": 0, "disagree": 0, "too_close_to_tell": 1}}, "r²SCAN against r²SCAN+rVV10": {"on_each_member's_sign": {"agree": 2, "disagree": 0}, "on_each_pair's_order": {"agree": 1, "disagree": 0}, "mean_difference": 0.29, "mean_absolute_difference_as_percent_of_the_mean_size": 8.3, "mean_absolute_difference_in_changes_between_members_as_percent_of_their_mean_size": 0.0}, "rev-vdW-DF2 against r²SCAN+rVV10": {"on_each_member's_sign": {"agree": 2, "disagree": 0}, "on_each_pair's_order": {"agree": 0, "disagree": 0, "too_close_to_tell": 1}, "mean_difference": 0.18, "mean_absolute_difference_as_percent_of_the_mean_size": 5.2, "mean_absolute_difference_in_changes_between_members_as_percent_of_their_mean_size": 88.9}, "PBE0-D3(BJ) against r²SCAN+rVV10": {"on_each_member's_sign": {"agree": 2, "disagree": 0}, "on_each_pair's_order": {"agree": 0, "disagree": 0, "too_close_to_tell": 1}, "mean_difference": -0.255, "mean_absolute_difference_as_percent_of_the_mean_size": 7.3, "mean_absolute_difference_in_changes_between_members_as_percent_of_their_mean_size": 83.3}}}, {"quantity": "a typical energy of reaction, in eV", "methods_and_checks": ["Plane-wave PAW DFT in VASP 6.6.1, at Γ, in periodic amorphous cells with no surface, which a learned potential quenched or annealed and DFT relaxed. The learned potential PET-MAD searched the bonds, and r²SCAN+rVV10 repeated a few. The other methods are single points at its structures. A molecule H–Y splits across a bond M–X, to give M–Y and X–H. It reacts, with no second one to help it, and energies have no zero-point term. A top is a path's highest saddle, and its barrier counts from the lowest minimum found before it, inside the film. A lowest value is among the few bonds that DFT repeated, and a typical one is a mean over about three near the potential's median. Energies over the free gas include the strain of making room in a cell of fixed volume, which a surface would spare, and which can outweigh the bonds' own energies in a dense film or for a large molecule. At a metal, Y usually ends among several cations, of which M is only one and needn't be the nearest, so a film's different bonds can give much the same products. In a silicate X may have no second Si, so that the reaction there cuts no bridge between two Si. These reactions missed our thin check against measurements: the lowest energies of reaction were about 1.1 eV (530%) too low, the measured ones lay between our lowest and typical ones, and one of three orders was wrong. In small molecules all four functionals put such tops about 0.2 eV (15%) under CCSD(T)'s, so their agreement doesn't bound the error. A typical value is also unsure by about 0.2 eV (11 to 27%), from the choice of bonds. In films with a metal, a harder search moved values by up to 0.4 eV (about half their size), and a large molecule's typical ones by far more."], "members": [{"member": "amorphous AlN", "note": "It's over 3 bonds. The potential found a path of this reaction's own at only 14 of 24 random bonds. M and X stay bonded at 2 of them. A doubt at one of them: With the gas taken from the path's start, the film relaxes to a form 0.88 eV over its first, so energies over the bare film may be too high by as much, and the barrier off by as much. A doubt at one of them: With the gas taken from the path's start, the film relaxes to a form 0.19 eV over its first, so energies over the bare film may be too high by as much.", "r²SCAN+rVV10": 2.24, "r²SCAN": 2.51, "rev-vdW-DF2": 2.46, "PBE0-D3(BJ)": 1.87}, {"member": "amorphous Al₃O₃N", "note": "It's over 3 bonds. M and X stay bonded at 1 of them. A doubt at one of them: With the gas taken from the path's start, the film relaxes to a form 0.17 eV over its first, so energies over the bare film may be too high by as much, and the barrier off by as much.", "r²SCAN+rVV10": 1.8, "r²SCAN": 2.09, "rev-vdW-DF2": 2.07, "PBE0-D3(BJ)": 1.6}], "agreement": {"margin": 0.1, "all methods": {"on_each_member's_sign": {"agree": 2, "disagree": 0}, "on_each_pair's_order": {"agree": 1, "disagree": 0}}, "r²SCAN against r²SCAN+rVV10": {"on_each_member's_sign": {"agree": 2, "disagree": 0}, "on_each_pair's_order": {"agree": 1, "disagree": 0}, "mean_difference": 0.28, "mean_absolute_difference_as_percent_of_the_mean_size": 13.9, "mean_absolute_difference_in_changes_between_members_as_percent_of_their_mean_size": 4.5}, "rev-vdW-DF2 against r²SCAN+rVV10": {"on_each_member's_sign": {"agree": 2, "disagree": 0}, "on_each_pair's_order": {"agree": 1, "disagree": 0}, "mean_difference": 0.245, "mean_absolute_difference_as_percent_of_the_mean_size": 12.1, "mean_absolute_difference_in_changes_between_members_as_percent_of_their_mean_size": 11.4}, "PBE0-D3(BJ) against r²SCAN+rVV10": {"on_each_member's_sign": {"agree": 2, "disagree": 0}, "on_each_pair's_order": {"agree": 1, "disagree": 0}, "mean_difference": -0.285, "mean_absolute_difference_as_percent_of_the_mean_size": 14.1, "mean_absolute_difference_in_changes_between_members_as_percent_of_their_mean_size": 38.6}}}]}